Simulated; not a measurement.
{"formula": "Rh5PdAl4", "space_group": "P4/mmm", "property": "electric field gradients and quadrupole couplings", "method": {"name": "r²SCAN", "program": "our DFT code", "known_error": "In our tests on 74 crystals, 83 quadrupole couplings of various elements lay typically 10% from the measured ones, and within 25% four times in five, though small ones can be far off."}, "notes": ["The gradients are for atoms at rest. Vzz is the tensor's principal value of largest size. A coupling is the size of eQVzz/h, for the isotope's tabulated quadrupole moment Q (Stone, IAEA, INDC(NDS)-0833, 2021). A site's number counts its element's sites in the structure's order.", "The gradient at Pd is what is left of large parts that cancel. In our repeats of gradients over 0.3 × 10²¹ V/m² that passed our other checks, our DFT code's and VASP's sizes differed by over a quarter at 3 of 36 sites of Pd and 12 of 55 of Pt."], "caution": "Some of these results are doubtful; see the notes after them.", "structure": {"cell": {"a": 2.946, "c": 15.564}, "sites": [["Rh", "1a", 0, 0, 0], ["Rh", "2g", 0, 0, 0.191], ["Rh", "2g", 0, 0, 0.3804], ["Pd", "1d", 0.5, 0.5, 0.5], ["Al", "2h", 0.5, 0.5, 0.0973], ["Al", "2h", 0.5, 0.5, 0.2927]], "relaxed_in": "r²SCAN", "starting_structure": "a calculated one from the Alexandria database"}, "values": {"sites": {"Rh1": {"Vzz_1e21_V_per_m2": null}, "Rh2": {"Vzz_1e21_V_per_m2": 0.9, "asymmetry": 0.0}, "Rh3": {"Vzz_1e21_V_per_m2": 1.25, "asymmetry": 0.0}, "Pd": {"Vzz_1e21_V_per_m2": -1.56, "asymmetry": 0.0, "isotope": "105Pd", "quadrupole_coupling_size_MHz": 24.9, "highest_NQR_line_MHz": 7.48}, "Al1": {"Vzz_1e21_V_per_m2": 0.08, "asymmetry": 0.0, "Vzz_axis": "along c", "isotope": "27Al", "quadrupole_coupling_size_MHz": 0.266, "highest_NQR_line_MHz": 0.08}, "Al2": {"Vzz_1e21_V_per_m2": 0.2, "asymmetry": 0.0, "Vzz_axis": "along c", "isotope": "27Al", "quadrupole_coupling_size_MHz": 0.695, "highest_NQR_line_MHz": 0.209}}}, "ground_state": {"method": "r²SCAN", "program": "our DFT code", "energy_above_hull_meV_per_atom": 33, "magnetic_order": "none"}, "notes_on_the_results": {"notes": ["In 10²¹ V/m², Vzz comes out as +0.19 (asymmetry 0.00) at Rh1. That isn't given as a value, since it changes much with the k-points.", "By Löwdin's projections, Al1's p orbital along the axis of Vzz holds 0.72 electrons, and the two across it 0.72 each on average; Al2's p orbital along the axis of Vzz holds 0.74 electrons, and the two across it 0.71 each on average. These counts move charge from anions to cations, so they compare only between sites with like neighbours, and to about 0.03 electron. In our tests an imbalance of under 0.2 electron followed the gradient poorly.", "At Rh2, Rh3 and Pd, a coarser mesh of k-points may change the gradient by up to a quarter, or by 0.04 × 10²¹ V/m² where it is small."]}, "run_times": {"this_property": ["Our DFT code, r²SCAN single point with electric field gradients (10 atoms, 3,136 k-points): 18 s on 16 vCPUs (AMD EPYC).", "Our DFT code, r²SCAN single point with electric field gradients (10 atoms, 1,350 k-points): 28 s on 4 vCPUs (AMD EPYC).", "Our DFT code, r²SCAN single point (10 atoms, 676 k-points): 19 s on 4 vCPUs (AMD EPYC).", "Together these used 7.9 vCPU-minutes."]}}